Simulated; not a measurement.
{"formula": "LaY3Co2", "space_group": "C2/m", "property": "orbital make-up of the electronic states", "method": {"name": "r²SCAN, with Löwdin's projections of the states", "program": "our DFT code", "known_error": "In our tests on 61 crystals, our DFT code and VASP agreed within 0.05 eV on a centre and 1 point on a share nine times in ten, but another choice of orbitals often changes a share by 10 to 60% of itself, and typically moves a centre by 0.1 eV, or by 0.3 for an early metal's d and 0.7 for a metal's p."}, "notes": ["Our DFT code projects the states on free atoms' orbitals, made orthogonal by Löwdin's method, and our own script averages over energy, so counts and shares are approximate.", "A shell's centre is the mean energy of the middle 80% of its filled states, over all its element's atoms, and its marks are the means around their 10% and 90% points. Its count includes its share of the bonds, so a formally empty shell has one too.", "Energies are from the Fermi level, and states are counted down to −12 eV, or −17 for La 5d and Y 4d. A shell may have gaps between its marks, so its centre is a mean and needn't be a level. Weight in a distant band can pull a mark far out, and the centre too.", "Densities of states are of both spins, and are converged to about 5%, except beside narrow peaks and in dips. Those at the Fermi level are averaged over about 0.1 eV, so beside a steep edge they take in its tail.", "The rest of the states lies in shells that aren't named, such as most elements' outer s, or in no orbital, as between the atoms. Most metals' empty p shells aren't projected on, so their neighbours' counts and shares take in part of that weight.", "The d shells of La and Y are wide enough to take in part of the neighbours' states, so their weight in the filled states and at the Fermi level can be too high.", "The f shell of La is empty in the free atom, so its count is mixed in from other states, and its weight in the filled states and at the Fermi level depends much on the projection.", "The remaining notes are on the crystal's structure and ground state.", "r²SCAN puts the magnetic metals Cr, Fe and Co too low in energy beside many of their compounds, so one that has been made can seem unstable, most of all where that element is among its competing phases.", "r²SCAN can give a metal moments that are too large, or that the real one lacks, and can choose the wrong order."], "structure": {"cell": {"a": 17.115, "b": 3.727, "c": 12.297, "beta": 125.81}, "sites": [["La", "4i", 0.1588, 0, 0.2541], ["Y", "4i", 0.1535, 0, 0.7494], ["Y", "4i", 0.4134, 0, 0.0587], ["Y", "4i", 0.4175, 0, 0.5504], ["Co", "4i", 0.2349, 0, 0.0413], ["Co", "4i", 0.238, 0, 0.547]], "relaxed_in": "r²SCAN", "starting_structure": "a calculated one from the Alexandria database"}, "values": {"filled_shells": {"La 5d": {"electrons_per_atom": 2.5, "centre_eV": -1.53, "lower_mark_eV": -3.2, "upper_mark_eV": -0.3}, "La 4f": {"electrons_per_atom": 0.2, "centre_eV": -1.3, "lower_mark_eV": -2.8, "upper_mark_eV": -0.3}, "Y 4d": {"electrons_per_atom": 2.0, "centre_eV": -1.32, "lower_mark_eV": -3.1, "upper_mark_eV": -0.3}, "Co 3d": {"electrons_per_atom": 7.9, "centre_eV": -1.97, "lower_mark_eV": -3.2, "upper_mark_eV": -0.7}}, "states_at_the_fermi_level_per_eV_per_atom": 0.74, "mean_states_per_eV_per_atom_in_ranges_from_the_fermi_level": {"−1.5 to 0 eV": 1.24, "−0.3 to 0 eV": 0.81, "0 to 0.3 eV": 0.94, "0 to 1.5 eV": 1.2}, "shares_at_the_fermi_level_percent": {"Y 4d": 49, "Co 3d": 22, "La 5d": 14, "La 4f": 2, "the rest": 13}, "states_at_the_fermi_level_per_eV_per_atom_of_its_element": {"La 5d": 0.64, "La 4f": 0.067, "Y 4d": 0.72, "Co 3d": 0.48}}, "ground_state": {"method": "r²SCAN", "program": "our DFT code", "energy_above_hull_meV_per_atom": 62, "magnetic_order": "ferrimagnetic"}, "notes_on_the_results": {"notes": ["Within 1.5 eV of the Fermi level the density of states, per eV and atom and averaged over about 0.1 eV, is highest (1.77) at the lower end of that range. Within 1.5 eV of the Fermi level it is lowest (0.74) at −0.05 eV."]}, "run_times": {"this_property": ["Our DFT code, r²SCAN single point with density of states (12 atoms, 10×10×10 k-mesh, 18×18×18 k-mesh for the density of states, spin-polarised): 12 min on 16 vCPUs (AMD EPYC)."]}}